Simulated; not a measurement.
{"formula": "FePt9Al2", "space_group": "P4/mmm", "property": "altermagnetism and spin splitting", "method": {"name": "r²SCAN", "program": "dft", "known_error": "Its classing of a given order agreed with a second analysis for all 137 antiferromagnets in our tests, so it is as sure as the calculated order and structure."}, "notes": ["In the calculated order, spins are opposed in half of the Fe–Fe pairs at 3.89 Å and in all at 5.50 Å. The real crystal's pattern can be another.", "The values leave out spin–orbit coupling.", "The remaining notes are on the crystal's structure and ground state.", "r²SCAN puts the magnetic metals Cr, Fe and Co too low in energy beside many of their compounds, so one that has been made can seem unstable, most of all where that element is among its competing phases.", "r²SCAN can give a metal moments that are too large, or that the real one lacks, and can choose the wrong order."], "values": {"is_altermagnet": false, "largest_spin_moment_within_a_sphere_μB": 3.62}, "structure": {"cell": {"a": 3.886, "c": 11.677}, "sites": [["Fe", "1a", 0, 0, 0], ["Pt", "1c", 0.5, 0.5, 0], ["Pt", "2e", 0, 0.5, 0.5], ["Pt", "2h", 0.5, 0.5, 0.3337], ["Pt", "4i", 0, 0.5, 0.1667], ["Al", "2g", 0, 0, 0.3334]], "relaxed_in": "r²SCAN", "starting_structure": "a calculated one from the Alexandria database"}, "ground_state": {"method": "r²SCAN", "program": "dft", "energy_above_hull_meV_per_atom": 10, "magnetic_order": "antiferromagnetic"}, "notes_on_the_results": {"notes": ["It isn't an altermagnet, since a translation takes one spin's atoms to the other's, which makes the two spins' bands the same at every k-point. None of the orders that were searched is one."]}}